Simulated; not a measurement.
{"formula": "KH2SeI", "space_group": "Pmma", "property": "effective masses", "method": {"name": "r²SCAN+rVV10 without spin–orbit coupling or phonons, as the bare bands' conductivity masses, averaged over each edge's carriers at 300 K", "program": "The DFT code and BoltzTraP2 26.3.1", "known_error": "In our tests against HSE06 with spin–orbit coupling, r²SCAN's mean masses were 8% off for the electrons of 12 semiconductors and 13% off for the holes of nine, which were mostly too light."}, "notes": ["The layers lie in the ab plane.", "A carrier's mass is the harmonic mean over directions.", "The distance to the next band is the least at one k-point, among the states within 0.1 eV of the edge.", "Spin–orbit coupling on its heavy atoms can change the masses markedly.", "Coordinates of k are in the reciprocal axes of the conventional cell.", "The remaining notes are on the crystal's structure and ground state.", "The gap in r²SCAN+rVV10 is typically 20 to 30% too narrow, by our tests.", "With spin–orbit coupling a gap in r²SCAN+rVV10 is usually too narrow, so it needn't be nearer the real one than the gap without."], "caution": "Some of these results are doubtful; see the notes after them.", "values": {"electron_mass_mₑ": 0.41, "electron_masses_by_direction_mₑ": {"along c": 0.34, "along b": 0.43, "along a": 0.47}, "electron_mass_within_layers_mₑ": 0.45, "electron_density_of_states_mass_mₑ": 0.4, "effective_density_of_conduction_states_at_300_K_per_cm3": 6.3e+18, "conduction_bottom_at": "Γ", "distance_to_the_next_conduction_band_eV": 0.71, "hole_mass_mₑ": 1.2, "hole_masses_by_direction_mₑ": {"along c": 0.64, "along b": 1.3, "along a": 9.9}, "hole_mass_within_layers_mₑ": 2.2, "hole_density_of_states_mass_mₑ": 2.6, "effective_density_of_valence_states_at_300_K_per_cm3": 1e+20, "valence_top_at": "near k = (0.39, 0, 0)", "distance_to_the_next_valence_band_eV": 0.0}, "structure": {"cell": {"a": 9.48, "b": 4.925, "c": 6.567}, "sites": [["K", "2a", 0, 0, 0], ["H", "4k", 0.25, 0.2138, 0.468], ["Se", "2e", 0.25, 0, 0.626], ["I", "2f", 0.25, 0.5, 0.1005]], "relaxed_in": "r²SCAN+rVV10", "starting_structure": "a calculated one, made by putting other elements into a structure from the Materials Project or the Crystallography Open Database and relaxing it with the learned potential PET-OMat"}, "ground_state": {"method": "r²SCAN+rVV10", "program": "dft", "energy_above_hull_meV_per_atom": 42, "magnetic_order": "none"}, "notes_on_the_results": {"notes": ["With spin–orbit coupling the valence top is at Γ, so the holes' masses may differ from these."]}, "run_times": {"this_property": ["r²SCAN+rVV10 single point with band energies, 2 runs (10 atoms, 36 k-points): 8 s (bands at 42 k-points) and 8 s (bands at 1 k-point) on 4 vCPUs.", "r²SCAN+rVV10 single point with band energies, 5 runs (10 atoms, 36 k-points): from 5 s (bands at 208 k-points) to 11 s (bands at 320 k-points) on 16 vCPUs, summing to 36 s.", "BoltzTraP2, band interpolation and Boltzmann transport (10 atoms, 7 bands, 531 irreducible k-points): 16 s on 4 vCPUs (AMD EPYC).", "Together these used 12 vCPU-minutes."]}}